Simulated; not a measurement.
{"formula": "Cu2Zn3", "space_group": "P-3m1", "property": "electric field gradients and quadrupole couplings", "method": {"name": "r²SCAN", "program": "dft", "known_error": "In our tests on 74 crystals, 83 quadrupole couplings of various elements lay typically 10% from the measured ones, and within 25% four times in five, though small ones can be far off."}, "notes": ["The gradients are for atoms at rest. Vzz is the tensor's principal value of largest size. A coupling is the size of eQVzz/h, for the isotope's tabulated quadrupole moment Q (Stone, IAEA, INDC(NDS)-0833, 2021). A site's number counts its element's sites in the structure's order."], "caution": "Some of these results are doubtful; see the notes after them.", "structure": {"cell": {"a": 4.059, "c": 4.954}, "sites": [["Cu", "2d", "1/3", "2/3", 0.1385], ["Zn", "1a", 0, 0, 0], ["Zn", "2d", "1/3", "2/3", 0.6358]], "relaxed_in": "r²SCAN", "starting_structure": "a calculated one from the Alexandria database"}, "values": {"sites": {"Cu": {"Vzz_1e21_V_per_m2": -1.05, "asymmetry": 0.0, "Vzz_axis": "along c (towards a neighbouring Zn)", "isotope": "63Cu", "quadrupole_coupling_size_MHz": 5.61, "highest_NQR_line_MHz": 2.8}, "Zn1": {"Vzz_1e21_V_per_m2": 7.62, "asymmetry": 0.0, "isotope": "67Zn", "quadrupole_coupling_size_MHz": 22.5, "highest_NQR_line_MHz": 6.75}, "Zn2": {"Vzz_1e21_V_per_m2": -4.5, "asymmetry": 0.0, "isotope": "67Zn", "quadrupole_coupling_size_MHz": 13.3, "highest_NQR_line_MHz": 3.99}}}, "ground_state": {"method": "r²SCAN", "program": "dft", "energy_above_hull_meV_per_atom": 85, "magnetic_order": "none"}, "notes_on_the_results": {"notes": ["By Löwdin's projections, Cu's d orbitals hold 9.82 electrons, and dxy + dx²−y² − (dxz + dyz)/2 − dz² is 0.00, with z along the axis of Vzz. These counts move charge from anions to cations, so they compare only between sites with like neighbours, and to about 0.03 electron. A positive imbalance makes Vzz more positive, but uneven p orbitals, which aren't counted, often outweigh it.", "At Zn1 and Zn2, a coarser mesh of k-points may change the gradient by up to a quarter, or by 0.04 × 10²¹ V/m² where it is small.", "The remaining notes are on the crystal's structure and ground state.", "Another structure of this formula, one from Alexandria in space group Fdd2, lies 25 meV per atom below the crystal."]}, "run_times": {"this_property": ["r²SCAN single point with electric field gradients (5 atoms, 6,174 k-points): 9 s on 16 vCPUs (Intel Xeon).", "r²SCAN single point with electric field gradients (5 atoms, 3,159 k-points): 18 s on 4 vCPUs (Intel Xeon).", "r²SCAN single point (5 atoms, 1,152 k-points): 21 s on 4 vCPUs (Intel Xeon).", "Together these used 5.0 vCPU-minutes."]}}